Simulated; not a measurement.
{"formula": "CrPt3Cu2", "space_group": "Cmmm", "property": "altermagnetism and spin splitting", "method": {"name": "r²SCAN", "program": "dft", "known_error": "Its classing of a given order agreed with a second analysis for all 137 antiferromagnets in our tests, so it is as sure as the calculated order and structure."}, "notes": ["In the calculated order, spins are opposed in all of the Cr–Cr pairs at 2.79 Å and in none at 3.86 Å. The real crystal's pattern can be another.", "The values leave out spin–orbit coupling.", "The remaining notes are on the crystal's structure and ground state.", "r²SCAN puts the magnetic metals Cr, Fe and Co too low in energy beside many of their compounds, so one that has been made can seem unstable, most of all where that element is among its competing phases.", "r²SCAN can give a metal moments that are too large, or that the real one lacks, and can choose the wrong order."], "values": {"is_altermagnet": false, "largest_spin_moment_within_a_sphere_μB": 2.9}, "structure": {"cell": {"a": 3.906, "b": 11.708, "c": 7.21}, "sites": [["Cr", "4i", 0, 0.165, 0], ["Pt", "4k", 0, 0, 0.2528], ["Pt", "8n", 0, 0.334, 0.2494], ["Cu", "2b", 0.5, 0, 0], ["Cu", "2c", 0.5, 0, 0.5], ["Cu", "4j", 0, 0.1692, 0.5]], "relaxed_in": "r²SCAN", "starting_structure": "a calculated one from the Alexandria database"}, "ground_state": {"method": "r²SCAN", "program": "dft", "energy_above_hull_meV_per_atom": 2, "magnetic_order": "antiferromagnetic"}, "notes_on_the_results": {"notes": ["It isn't an altermagnet, since a translation takes one spin's atoms to the other's, which makes the two spins' bands the same at every k-point. None of the orders that were searched is one."]}}